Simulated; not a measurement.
{"material": "amorphous SiO₂/largely crystalline HfO₂ with an oxide layer of 75% Mg and 25% Ba", "family": "dipole layers between amorphous silica and largely crystalline hafnia", "design": {"dopant": "Mg", "codopant": "Ba", "share": 25}, "added_cations_1e14_per_cm2": {"Ba": 1.81, "Mg": 5.44}, "method": "Learned potentials made this structure. NEP89 quenched the two films, and PET-MAD relaxed them, and then, with every mass set to 25 u, melted the middle of the stack at 5000 K, held it at 3200 K for 4.5 ps, cooled it to 1400 K in 9 ps and then to 100 K, and relaxed it. r²SCAN at 500 eV (PAW, Γ point, dipole correction) then relaxed it for up to 12 steps, towards 0.12 eV/Å. Atoms tagged 0 stayed where the potentials put them, and those tagged 2 moved as one body. The undoped stacks' and crystalline oxides' values were calculated beforehand in the DFT code, with the same PAW files. A threshold shift is the vacuum step of a blank, which is the same stack with a layer of HfO₂, less this stack's.", "check_against_measurements": "This method missed its check: for six elements, differences between mean shifts were 0.32 V off, where 0.25 was allowed and predicting no change gives 0.44. That supports a large change's direction, and not its size. The other quantities are unchecked. No measured shift was compared for Ba.", "limits": "There is no silicon channel, gate metal or fixed charge, and the layer was put at the interface by hand. The potentials have no explicit long-range electrostatics. PET-MAD's energies favour large dipoles more than r²SCAN's do, so it probably exaggerates differences between layers. The slab's free faces can set its gap. The melt's height is fixed by an assumed volume for each oxide, which the added thickness mostly repeats.", "note": "This is one small glass. Its step scatters from glass to glass by 0.6 to 1.2 V, depending on the layer, so only the mean of many is a prediction. A state's shares are as the DFT code divides it among the atoms, and another division would give other shares.", "zero_of_the_shifts": "The blank only adds HfO₂ to HfO₂, which should shift nothing, yet its vacuum step lies 0.26 ± 0.05 V from that of the stack with no layer, for an unknown cause. So the zero of these shifts is unsure by about that much, and those from the blank were mostly more negative than the measured ones.", "threshold_shift_of_all_cells_V": {"mean": -0.705, "standard_error": 0.079, "cells": 128, "mean_from_the_stack_with_no_layer": -0.441}, "r2SCAN": {"vacuum_step_hafnia_less_silica_eV": -0.656, "slab_gap_eV": 4.402, "highest_filled_state_shares": {"O": 0.94, "Si": 0.0, "Hf": 0.05, "Mg": 0.0, "Ba": 0.0}, "lowest_empty_state_shares": {"O": 0.48, "Si": 0.04, "Hf": 0.43, "Mg": 0.04, "Ba": 0.01}, "threshold_shift_V": -1.271, "largest_force_left_eV_per_angstrom": 0.036, "dopants": {"Ba": {"effective_coordination_number": 4.87, "oxygen_bond_angstrom": 2.667, "share_of_its_oxygens_on_Si": 0.36, "share_of_its_oxygens_on_Hf": 0.73}, "Mg": {"effective_coordination_number": 4.28, "oxygen_bond_angstrom": 2.024, "share_of_its_oxygens_on_Si": 0.83, "share_of_its_oxygens_on_Hf": 0.28}}, "Si_O_Si_bridges": 40, "oxygens_on_one_Si": 17, "O_O_bonds": 0}, "structure_from_the_learned_potentials": {"cell_angstrom": [10.5, 10.5, 28.0], "elements": "O O O O Si O O Si Si Si O O Si O O O O Si Si O O O O O Si Si O Si O O O O O Si Si Si O Si Si Si Si O O O O O O Si O O O O O O O O O O Si Si Si O O Si O O Si O O O Si O O O O O Hf O O Hf O O O O Hf O O O O O O O Hf O Hf O Hf O O Hf O O Hf Hf Hf Hf O Hf Hf O O Hf O O Hf O O O O O O Hf Hf O Hf O O O O O Hf Hf Hf O O Hf O Hf O O Hf O O O O Mg O O O Mg Mg Mg O O Mg O O Ba Mg Ba", "tags": "1011010000011000100100010110010101111111100011011001010111101110100100012111122221221221111122111222111211122112121221212111211212122222122112221111111111111111", "positions_angstrom": [[0.164, 6.098, 10.567], [8.428, 9.501, 7.221], [1.196, 2.497, 9.445], [2.792, 5.684, 17.102], [6.46, 1.243, 5.744], [4.841, 7.705, 10.507], [7.334, 5.438, 5.461], [0.918, 10.482, 6.258], [5.293, 10.36, 7.989], [8.407, 6.592, 5.92], [3.147, 2.494, 5.827], [0.162, 4.108, 14.934], [6.381, 8.01, 10.878], [2.041, 4.934, 5.798], [6.105, 4.55, 7.711], [6.341, 0.931, 7.337], [5.147, 10.409, 9.595], [0.314, 2.493, 8.071], [7.405, 8.448, 7.916], [1.533, 8.445, 9.725], [0.814, 1.424, 6.981], [8.409, 8.034, 5.089], [5.873, 8.886, 7.528], [4.958, 5.305, 9.807], [0.693, 5.272, 6.665], [5.139, 10.444, 11.221], [5.568, 1.415, 11.765], [3.574, 0.929, 5.872], [9.287, 2.164, 8.464], [5.349, 2.803, 9.566], [3.861, 0.274, 7.348], [3.766, 10.08, 11.907], [2.281, 0.068, 5.36], [0.287, 9.158, 8.925], [6.751, 6.392, 15.588], [9.958, 2.627, 15.002], [6.913, 7.742, 14.723], [1.071, 6.834, 9.427], [9.084, 1.281, 9.804], [10.366, 5.494, 14.166], [2.591, 0.33, 12.764], [7.872, 6.982, 7.412], [10.147, 10.115, 5.31], [5.003, 0.852, 5.074], [6.311, 9.402, 11.739], [9.873, 7.837, 8.983], [0.218, 3.897, 7.33], [6.385, 2.389, 10.753], [1.721, 1.088, 11.614], [9.927, 5.966, 5.894], [1.153, 6.205, 7.893], [2.546, 6.22, 10.189], [7.592, 0.254, 5.084], [5.841, 4.618, 18.69], [3.555, 4.084, 7.838], [7.521, 1.352, 10.156], [4.16, 5.706, 12.207], [7.003, 3.604, 11.625], [0.93, 2.364, 11.07], [6.264, 4.364, 6.079], [4.068, 6.284, 10.719], [9.933, 10.403, 9.605], [9.287, 5.26, 12.98], [4.898, 4.13, 8.752], [9.756, 2.041, 11.119], [6.743, 2.852, 5.63], [3.355, 4.049, 6.212], [1.038, 3.641, 11.968], [0.94, 9.397, 7.462], [4.732, 4.597, 5.524], [8.635, 9.6, 5.611], [7.362, 8.311, 9.584], [4.444, 9.549, 21.11], [7.399, 2.738, 17.324], [9.773, 2.222, 16.574], [4.984, 3.467, 15.545], [7.149, 6.177, 18.824], [7.213, 0.803, 22.87], [1.915, 9.547, 20.904], [0.673, 2.549, 22.492], [7.212, 7.805, 22.882], [8.491, 2.703, 14.261], [7.212, 4.298, 22.876], [4.769, 4.303, 22.919], [3.966, 1.734, 15.683], [4.769, 7.797, 22.921], [4.448, 2.551, 21.105], [0.147, 6.624, 17.812], [10.25, 9.254, 15.418], [8.479, 4.316, 19.304], [9.736, 6.774, 15.008], [9.4, 8.226, 12.542], [5.918, 2.55, 22.499], [9.691, 9.549, 21.113], [2.277, 2.462, 18.646], [6.01, 7.837, 18.721], [6.255, 2.319, 18.835], [4.771, 0.802, 22.921], [7.164, 6.058, 20.921], [5.916, 9.549, 22.502], [5.264, 0.326, 15.672], [2.628, 7.815, 19.103], [0.65, 0.487, 16.458], [0.667, 6.05, 22.495], [9.449, 2.683, 18.52], [9.468, 7.918, 16.954], [0.588, 1.216, 18.529], [3.33, 7.8, 21.39], [5.912, 6.05, 22.502], [0.672, 3.87, 18.639], [8.35, 1.024, 19.269], [8.577, 7.801, 21.404], [3.18, 1.303, 13.891], [7.162, 9.551, 20.917], [4.405, 4.576, 17.292], [4.447, 6.052, 21.102], [10.025, 4.303, 22.923], [5.817, 0.409, 18.68], [1.966, 7.803, 22.868], [2.14, 2.051, 16.608], [9.693, 6.053, 21.109], [1.656, 5.812, 18.706], [7.221, 9.529, 18.789], [3.014, 0.68, 19.339], [3.333, 4.301, 21.387], [4.368, 2.531, 17.835], [1.154, 6.317, 13.536], [1.919, 2.552, 20.904], [7.847, 6.337, 16.845], [1.966, 4.297, 22.861], [0.391, 8.285, 13.786], [3.334, 0.8, 21.387], [8.58, 4.302, 21.402], [10.026, 0.801, 22.922], [9.695, 2.553, 21.109], [0.671, 9.547, 22.494], [10.481, 9.408, 17.915], [8.583, 0.801, 21.399], [1.966, 0.798, 22.858], [0.28, 1.33, 14.548], [1.732, 9.607, 18.851], [1.916, 6.056, 20.908], [10.024, 7.798, 22.926], [7.168, 2.556, 20.915], [2.328, 9.956, 16.913], [1.589, 5.434, 11.807], [8.515, 7.769, 19.23], [3.16, 4.303, 19.247], [5.357, 6.15, 16.346], [6.017, 5.135, 12.562], [8.157, 6.888, 13.414], [9.124, 7.282, 10.734], [7.881, 9.278, 16.953], [7.124, 6.805, 11.68], [8.874, 3.466, 12.38], [1.774, 9.565, 13.353], [6.953, 5.22, 14.438], [4.424, 8.561, 16.796], [7.003, 3.439, 15.479], [7.448, 10.28, 14.588]]}, "structure_after_r2SCAN": {"cell_angstrom": [10.5, 10.5, 28.0], "elements": "O O O O Si O O Si Si Si O O Si O O O O Si Si O O O O O Si Si O Si O O O O O Si Si Si O Si Si Si Si O O O O O O Si O O O O O O O O O O Si Si Si O O Si O O Si O O O Si O O O O O Hf O O Hf O O O O Hf O O O O O O O Hf O Hf O Hf O O Hf O O Hf Hf Hf Hf O Hf Hf O O Hf O O Hf O O O O O O Hf Hf O Hf O O O O O Hf Hf Hf O O Hf O Hf O O Hf O O O O Mg O O O Mg Mg Mg O O Mg O O Ba Mg Ba", "tags": "1011010000011000100100010110010101111111100011011001010111101110100100012111122221221221111122111222111211122112121221212111211212122222122112221111111111111111", "positions_angstrom": [[0.214, 6.086, 10.577], [8.428, 9.501, 7.221], [1.219, 2.471, 9.407], [2.487, 5.553, 16.79], [6.46, 1.243, 5.744], [4.831, 7.686, 10.266], [7.334, 5.438, 5.461], [0.918, 10.482, 6.258], [5.293, 10.36, 7.989], [8.407, 6.592, 5.92], [3.147, 2.494, 5.827], [-0.115, 3.908, 14.69], [6.336, 7.963, 10.784], [2.041, 4.934, 5.798], [6.105, 4.55, 7.711], [6.341, 0.931, 7.337], [5.133, 10.38, 9.579], [0.314, 2.493, 8.071], [7.405, 8.448, 7.916], [1.525, 8.453, 9.732], [0.814, 1.424, 6.981], [8.409, 8.034, 5.089], [5.873, 8.886, 7.528], [4.94, 5.183, 9.933], [0.693, 5.272, 6.665], [5.04, 10.352, 11.194], [5.472, 1.33, 11.705], [3.574, 0.929, 5.872], [9.287, 2.164, 8.464], [5.292, 2.713, 9.447], [3.861, 0.274, 7.348], [3.652, 9.935, 11.81], [2.281, 0.068, 5.36], [0.285, 9.158, 8.932], [6.485, 6.165, 15.327], [9.659, 2.435, 14.746], [6.629, 7.538, 14.502], [1.06, 6.843, 9.409], [9.083, 1.281, 9.801], [10.17, 5.338, 13.977], [2.394, 0.118, 12.611], [7.872, 6.982, 7.412], [10.147, 10.115, 5.31], [5.003, 0.852, 5.074], [6.202, 9.3, 11.716], [9.894, 7.811, 8.964], [0.218, 3.897, 7.33], [6.284, 2.282, 10.659], [1.555, 0.893, 11.46], [9.927, 5.966, 5.894], [1.153, 6.205, 7.893], [2.547, 6.208, 10.02], [7.592, 0.254, 5.084], [5.45, 4.402, 18.389], [3.555, 4.084, 7.838], [7.514, 1.301, 10.16], [3.972, 5.867, 12.149], [6.822, 3.551, 11.48], [0.966, 2.321, 11.028], [6.264, 4.364, 6.079], [4.011, 6.331, 10.614], [9.912, 10.394, 9.601], [9.158, 5.147, 12.722], [4.898, 4.13, 8.752], [9.758, 2.119, 11.076], [6.743, 2.852, 5.63], [3.355, 4.049, 6.212], [1.354, 3.556, 11.888], [0.94, 9.397, 7.462], [4.732, 4.597, 5.524], [8.635, 9.6, 5.611], [7.386, 8.326, 9.57], [4.028, 9.363, 20.804], [7.055, 2.55, 17.014], [9.435, 2.026, 16.298], [4.667, 3.172, 15.268], [6.745, 5.959, 18.52], [6.797, 0.617, 22.564], [1.499, 9.361, 20.598], [0.257, 2.363, 22.187], [6.797, 7.619, 22.576], [8.199, 2.534, 14.008], [6.797, 4.112, 22.57], [4.354, 4.117, 22.613], [3.678, 1.428, 15.558], [4.354, 7.611, 22.615], [4.033, 2.365, 20.799], [-0.187, 6.46, 17.56], [9.908, 9.09, 15.199], [8.058, 4.118, 19.002], [9.454, 6.589, 14.795], [9.186, 8.117, 12.386], [5.502, 2.364, 22.193], [9.276, 9.363, 20.807], [1.895, 2.287, 18.369], [5.577, 7.611, 18.294], [5.938, 2.152, 18.566], [4.355, 0.616, 22.615], [6.748, 5.872, 20.615], [5.501, 9.363, 22.196], [4.936, -0.022, 15.448], [2.316, 7.609, 18.824], [0.318, 0.32, 16.213], [0.252, 5.864, 22.189], [9.083, 2.498, 18.238], [9.11, 7.765, 16.759], [0.212, 1.045, 18.25], [2.914, 7.614, 21.084], [5.497, 5.864, 22.196], [0.302, 3.71, 18.338], [7.946, 0.884, 18.974], [8.161, 7.615, 21.098], [2.896, 1.094, 13.756], [6.747, 9.365, 20.611], [4.04, 4.339, 16.972], [4.031, 5.866, 20.796], [9.609, 4.117, 22.618], [5.411, 0.268, 18.449], [1.55, 7.617, 22.562], [1.784, 1.878, 16.347], [9.277, 5.867, 20.803], [1.324, 5.627, 18.404], [6.696, 9.301, 18.484], [2.64, 0.506, 19.043], [2.917, 4.115, 21.081], [4.004, 2.323, 17.571], [0.996, 6.184, 13.482], [1.504, 2.366, 20.598], [7.546, 6.117, 16.592], [1.55, 4.111, 22.555], [0.147, 8.132, 13.636], [2.919, 0.614, 21.082], [8.165, 4.116, 21.096], [9.61, 0.615, 22.616], [9.28, 2.367, 20.804], [0.256, 9.361, 22.188], [10.192, 9.218, 17.668], [8.167, 0.615, 21.093], [1.55, 0.612, 22.552], [-0.046, 1.128, 14.278], [1.451, 9.398, 18.55], [1.501, 5.87, 20.602], [9.608, 7.612, 22.62], [6.752, 2.37, 20.609], [2.031, 9.805, 16.602], [1.715, 5.401, 11.792], [8.087, 7.581, 18.923], [2.795, 4.122, 18.933], [5.079, 5.835, 16.021], [5.796, 5.056, 12.336], [7.974, 6.727, 13.254], [9.075, 7.129, 10.647], [7.559, 9.148, 16.726], [6.98, 6.677, 11.521], [8.604, 3.381, 12.242], [1.602, 9.321, 13.166], [6.74, 5.021, 14.168], [3.918, 8.145, 16.241], [6.668, 3.231, 15.187], [7.187, 10.134, 14.416]]}, "run_times": ["melt and quench of 2 cells with the learned potential PET-MAD, 64 runs (160 atoms): 1,922 to 4,741 s each on 4 vCPUs (AMD EPYC, Intel Xeon).", "r²SCAN relaxation, 128 runs (160 atoms): 96 to 1,049 s each on 16 vCPUs (AMD EPYC, Intel Xeon).", "HSE06 single point, 4 runs (160 atoms): 416 to 700 s each on 16 vCPUs (AMD EPYC, Intel Xeon)."]}